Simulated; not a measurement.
{"formula": "C6H10Cl4CuN8", "space_group": "P2_1/c", "property": "Bader charges", "method": {"name": "r²SCAN+rVV10, with Bader's analysis of the density", "program": "our DFT code", "known_error": "In our tests on over 100 crystals, our DFT code's and VASP's mean charges of an element differed by 0.01 e in the median, and by about 0.3 e at most, in perchlorates, where our DFT code's match a calculation with all the electrons."}, "notes": ["Sites are numbered by element in the order of the structure's list, and are given only where an element's atoms differ by 0.05 e or more.", "A Bader charge is not an oxidation state: in a salt it's usually smaller, and in an alloy it also counts how the atoms share the space.", "Our own script averages the atoms' charges, and gives any maximum of the density on a bond between two like atoms of a non-metal or metalloid to those atoms.", "The remaining notes are on the crystal's structure and ground state.", "Without a U, the gap in r²SCAN+rVV10 of a compound with moments on an open d shell can be several times too narrow.", "r²SCAN+rVV10 can choose the wrong magnetic order, or give one to a crystal that really has none."], "caution": "The crystal's structure or ground state is in some doubt; see the notes after the results.", "structure": {"cell": {"a": 13.652, "b": 6.664, "c": 7.116, "beta": 97.52}, "sites": [["Cu", "2a", 0, 0, 0], ["C", "4e", 0.138, 0.1548, 0.5296], ["C", "4e", 0.2811, 0.5797, 0.1173], ["C", "4e", 0.3821, 0.5631, 0.052], ["N", "4e", 0.1255, 0.1501, 0.0479], ["N", "4e", 0.2123, 0.0727, 0.1296], ["N", "4e", 0.2311, 0.114, 0.5996], ["N", "4e", 0.2764, 0.2145, 0.1619], ["H", "4e", 0.085, 0.0458, 0.4677], ["H", "4e", 0.2332, 0.6857, 0.0324], ["H", "4e", 0.2872, 0.626, 0.2654], ["H", "4e", 0.3775, 0.5129, 0.9055], ["H", "4e", 0.431, 0.0348, 0.6437], ["Cl", "4e", 0.067, 0.7111, 0.294], ["Cl", "4e", 0.437, 0.6921, 0.564]], "relaxed_in": "r²SCAN+rVV10", "starting_structure": "a measured one from the Crystallography Open Database"}, "values": {"mean_charges_e": {"Cu": 1.08, "C": 0.52, "N": -0.45, "H": 0.13, "Cl": -0.46}, "charges_of_unlike_sites_e": {"C1": 1.1, "C2": 0.35, "C3": 0.1, "N1": -0.8, "N2": -0.07, "N3": -0.88, "N4": -0.07, "H1": 0.23, "H2": 0.12, "H3": 0.09, "H4": 0.11, "H5": 0.1, "Cl1": -0.64, "Cl2": -0.29}, "mean_basin_volumes_Å3": {"Cu": 10.8, "C": 7.9, "N": 12.0, "H": 5.3, "Cl": 28.2}}, "ground_state": {"method": "r²SCAN+rVV10", "program": "our DFT code", "energy_above_hull_meV_per_atom": 335, "magnetic_order": "ferromagnetic", "kind_of_order_is_decided_in_this_method": false}, "notes_on_the_results": {"notes": ["The remaining notes are on the crystal's structure and ground state.", "The magnetic order is undecided, since the lowest states are too close to rank with confidence."]}, "run_times": {"this_property": ["Our DFT code, r²SCAN+rVV10 single point with Bader charges (58 atoms, 64 k-points, spin-polarised): 2.5 min on 16 vCPUs (Intel Xeon)."]}}